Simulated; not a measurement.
{"formula": "YRhF7", "space_group": "P2_1/c", "property": "band gap", "method": {"name": "HSE06, without phonons or spin–orbit coupling", "program": "dft", "known_error": "In our one test on a magnet of a 4d or 5d metal HSE06's gap was about 2 eV wider than the measured one, and in 44 magnetic insulators of 3d metals it missed by 0.7 eV on average."}, "notes": ["An atomic sphere holds only a third to three quarters of a 4d or 5d ion's spin.", "Coordinates of k are in the reciprocal axes of the conventional cell.", "The remaining notes are on the crystal's structure and ground state.", "r²SCAN can choose the wrong magnetic order, or give one to a crystal that really has none."], "caution": "The crystal's structure or ground state is in some doubt; see the notes after the results.", "structure": {"cell": {"a": 8.779, "b": 5.41, "c": 11.886, "beta": 117.78}, "sites": [["Y", "4e", 0.1885, 0.2458, 0.2677], ["Rh", "4e", 0.2719, 0.7439, 0.0441], ["F", "4e", 0.0295, 0.7436, 0.9507], ["F", "4e", 0.0358, 0.5911, 0.7326], ["F", "4e", 0.2536, 0.5504, 0.1751], ["F", "4e", 0.2707, 0.0342, 0.1327], ["F", "4e", 0.2788, 0.053, 0.4601], ["F", "4e", 0.2949, 0.5562, 0.4168], ["F", "4e", 0.4846, 0.2244, 0.3597]], "relaxed_in": "r²SCAN", "starting_structure": "a guess, made by putting other elements into another crystal's structure, and relaxing or resizing it with learned potentials"}, "values": {"band_gap_eV": 2.34, "gap_type": "direct", "valence_top_at": "zone-boundary point k = (0.5, 0.5, 0)", "conduction_bottom_at": "zone-boundary point k = (0.5, 0.5, 0)", "least_direct_gap_eV": 2.34, "sizes_of_the_largest_moments_within_atomic_spheres_μB": {"Rh": 0.61}}, "ground_state": {"method": "r²SCAN", "program": "dft", "energy_above_hull_meV_per_atom": 0, "band_gap_eV": 0.53, "magnetic_order": "antiferromagnetic"}, "notes_on_the_results": {"notes": ["The conduction bands are as low at the zone-boundary point k = (0, 0, 0.5), to within 0.01 eV.", "The remaining notes are on the crystal's structure and ground state.", "The ground state leaves out spin–orbit coupling, which is strong on Rh, and can change or remove the moments, and with them the order and any gap."]}, "run_times": {"this_property": ["HSE06 single point with band energies (36 atoms, 18 k-points, bands at 7 k-points, spin-polarised): 2.4 min on 32 vCPUs (AMD EPYC)."]}}